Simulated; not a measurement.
{"formula": "BaCo2Sn8", "space_group": "Cccm", "property": "magnetic ground state among collinear orders", "method": {"name": "r²SCAN", "program": "dft", "known_error": "On metals of V to Ni other than oxides and halides in our tests, it told rightly whether a magnet has a net moment or is an antiferromagnet in 82 of 96, made strong magnets' net moments 14% too large on average, and gave moments to 13 of 22 that have no magnetic order. Its competing phases and elements may have used any of our builds. Put on one zero, their energies agreed within 0.13 meV per atom in nine of ten, but about one magnetic run in fifty ended in another state."}, "notes": ["The values leave out spin–orbit coupling.", "r²SCAN puts the magnetic metals Cr, Fe and Co too low in energy beside many of their compounds, so one that has been made can seem unstable, most of all where that element is among its competing phases. r²SCAN puts grey tin, the reference for Sn, about 0.1 eV per atom too far below white tin, the metal (against the real difference in Mehl et al., arXiv:2010.07168). So a metal's formation energy can be about 0.1 eV too high for each Sn atom, as our fit to measured intermetallics also finds, with a wide scatter. That changes its energy above the hull only where elemental Sn is a competing phase."], "structure": {"cell": {"a": 10.371, "b": 15.044, "c": 13.965}, "sites": [["Ba", "8l", 0.0535, 0.1539, 0], ["Co", "16m", 0.0761, 0.3543, 0.3299], ["Sn", "4a", 0, 0, 0.25], ["Sn", "4b", 0, 0.5, 0.25], ["Sn", "8h", 0, 0.208, 0.25], ["Sn", "8k", 0.25, 0.25, 0.3937], ["Sn", "8l", 0.0139, 0.5963, 0], ["Sn", "16m", 0.1834, 0.3479, 0.1631], ["Sn", "16m", 0.2361, 0.0419, 0.3856]], "relaxed_in": "r²SCAN", "starting_structure": "a calculated one from the Materials Project"}, "values": {"magnetic_order": "none", "kind_of_order_is_decided_in_this_method": true, "net_moment_μB_per_formula_unit": 0.0}, "ground_state": {"method": "r²SCAN", "program": "dft", "energy_above_hull_meV_per_atom": 37}, "notes_on_the_results": {"notes": ["No lower state came from starting with parallel or opposed spins."]}}